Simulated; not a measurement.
{"formula": "Mn4FeC2", "space_group": "C2", "property": "magnetic ground state among collinear orders", "method": {"name": "r²SCAN", "program": "dft", "known_error": "On metals of V to Ni other than oxides and halides in our tests, it told rightly whether a magnet has a net moment or is an antiferromagnet in 82 of 96, made strong magnets' net moments 14% too large on average, and gave moments to 13 of 22 that have no magnetic order. Its competing phases and elements may have used any of our builds. Put on one zero, their energies agreed within 0.13 meV per atom in nine of ten, but about one magnetic run in fifty ended in another state."}, "notes": ["The moments are spins alone, and a site's is that within a sphere whose radius is about 0.4 of its atom's shortest bond.", "A label such as Mn1 counts that element's sites, in the structure's order.", "The polarisation is averaged over about 0.1 eV.", "Moments that are too large can reverse the polarisation's sign, as they do in iron.", "r²SCAN puts the magnetic metals Cr, Fe and Co too low in energy beside many of their compounds, so one that has been made can seem unstable, most of all where that element is among its competing phases.", "In our tests r²SCAN made most magnetic metals' net moments too large, a few by over half. A weak moment can be several times too large, and even a large one may not be real.", "r²SCAN's large moments on Mn made several metals' volumes over 5% too large in our tests."], "caution": "Some of these results are doubtful; see the notes after them.", "structure": {"cell": {"a": 11.81, "b": 4.65, "c": 5.242, "beta": 97.12}, "sites": [["Mn", "2a", 0, 0, 0], ["Mn", "2b", 0, 0.1787, 0.5], ["Mn", "4c", 0.0996, 0.6738, 0.6676], ["Mn", "4c", 0.1026, 0.4977, 0.165], ["Mn", "4c", 0.2115, 0.1665, 0.5623], ["Fe", "4c", 0.2161, 0.9933, 0.0649], ["C", "4c", 0.1122, 0.2642, 0.8348], ["C", "4c", 0.1135, 0.8969, 0.3338]], "relaxed_in": "r²SCAN", "starting_structure": "a calculated one from the Materials Project"}, "values": {"magnetic_order": "ferrimagnetic", "kind_of_order_is_decided_in_this_method": true, "net_moment_μB_per_formula_unit": 3.52, "magnetisation_T": 0.57, "site_moments_μB": {"Mn1": -2.59, "Mn2": -2.51, "Mn3": 3.04, "Mn4": 2.94, "Mn5": -2.46, "Fe": 2.41, "C2": 0.03}, "spin_polarisation_at_fermi_level_percent": 19, "list_of_orders": [{"order": "the ground state's order (spins opposed in none of the Mn2–Mn5 pairs at 2.48 Å, all of the Fe–Mn1 pairs at 2.51 Å, all of the Fe–Mn5 pairs at 2.52 Å and all of the Mn2–Mn4 pairs at 2.68 Å)", "energy_meV_per_magnetic_atom": -17.9}, {"order": "spins opposed in half of the Mn2–Mn5 pairs at 2.48 Å, all of the Fe–Mn1 pairs at 2.51 Å, half of the Fe–Mn5 pairs at 2.52 Å and all of the Mn2–Mn4 pairs at 2.68 Å", "energy_meV_per_magnetic_atom": -4.8}, {"order": "spins opposed in none of the Mn2–Mn5 pairs at 2.48 Å, none of the Fe–Mn1 pairs at 2.51 Å, all of the Fe–Mn5 pairs at 2.52 Å and all of the Mn2–Mn4 pairs at 2.68 Å", "energy_meV_per_magnetic_atom": 0}, {"order": "spins opposed in all of the Mn2–Mn5 pairs at 2.48 Å, none of the Fe–Mn1 pairs at 2.51 Å, none of the Fe–Mn5 pairs at 2.52 Å and all of the Mn2–Mn4 pairs at 2.68 Å", "energy_meV_per_magnetic_atom": 16.3}, {"order": "Fe opposed to Mn (spins opposed in none of the Mn2–Mn5 pairs at 2.48 Å, all of the Fe–Mn1 pairs at 2.51 Å, all of the Fe–Mn5 pairs at 2.52 Å and none of the Mn2–Mn4 pairs at 2.68 Å)", "energy_meV_per_magnetic_atom": 122}]}, "ground_state": {"method": "r²SCAN", "program": "dft", "energy_above_hull_meV_per_atom": 104}, "notes_on_the_results": {"notes": ["By their coarse meshes of k-points, the list's energies can be several meV off.", "Spins are parallel out to 2.48 Å, and opposed in all of the Fe–Mn1 pairs at 2.53 Å and in all of the Fe–Mn5 pairs at 2.54 Å.", "This is the lowest state found from 85 collinear starts. The list's distances and energies, per Mn or Fe atom, are from rougher runs with fewer k-points, on the structure relaxed from parallel spins. With the two compared states relaxed and with the full k-points, this state lies 25 meV per Mn or Fe atom below the state that parallel spins led to. Some spins of a parallel start turned over by themselves, so there is no relaxed parallel state to compare with. The list leaves out further states, from +9.8 up.", "By our own fit to the orders' energies, the couplings compete. So a non-collinear order, which this search leaves out, is likely to be lower."]}}